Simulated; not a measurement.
{"formula": "EuUI6", "space_group": "C2/c", "property": "effective masses", "method": {"name": "r²SCAN+rVV10 without spin–orbit coupling or phonons, as the bare bands' conductivity masses, averaged over each edge's carriers at 300 K", "program": "The DFT code and BoltzTraP2 26.3.1", "known_error": "Our tests don't cover masses that fail their checks, or that are from a gap under 0.1 eV."}, "notes": ["Values are capped at 50 mₑ. A heavier mass is only rough, and the interpolation's noise can make it far too light.", "In reality an actinide's 5f bands are much changed by spin–orbit coupling and by correlation, which are left out, so the figures for any edge that is made of them are only a rough guide.", "r²SCAN+rVV10 puts europium's filled 4f states too high, so the holes here may be theirs where a real crystal's aren't.", "The remaining notes are on the crystal's structure and ground state.", "r²SCAN can make the volume of a compound of divalent Eu 5% too small.", "A partly filled 5f shell has several states in r²SCAN, and a calculation can end in one that is up to 0.1 eV per atom above the lowest, with another gap and another ranking of the magnetic orders.", "The ground state's moments on uranium are the spins alone, without the orbital moments that spin–orbit coupling brings. The real moments on uranium, and their order, may be quite different, or they may vanish.", "The ground state's band edges weren't searched for again with spin–orbit coupling, so its gap with that may be too wide. The ground state's two gaps alone don't show whether spin–orbit coupling has inverted the bands.", "r²SCAN+rVV10 can choose the wrong magnetic order, or give one to a crystal that really has none."], "caution": "Some of these results are doubtful; see the notes after them.", "values": {"electron_mass_mₑ": null, "hole_mass_mₑ": null}, "structure": {"cell": {"a": 7.745, "b": 13.294, "c": 14.244, "beta": 100.21}, "sites": [["Eu", "4e", 0, 0.0809, 0.25], ["U", "4e", 0, 0.4162, 0.25], ["I", "8f", 0.1148, 0.2564, 0.1217], ["I", "8f", 0.1169, 0.4221, 0.6249], ["I", "8f", 0.1384, 0.0842, 0.6214]], "relaxed_in": "r²SCAN+rVV10", "starting_structure": "a calculated one from the Open Quantum Materials Database"}, "ground_state": {"method": "r²SCAN+rVV10", "program": "dft", "energy_above_hull_meV_per_atom": 0, "magnetic_order": "ferromagnetic", "kind_of_order_is_decided_in_this_method": false}, "notes_on_the_results": {"notes": ["Carrier masses, by BoltzTraP2 on the DFT code's bands in r²SCAN+rVV10 without spin–orbit coupling, whose gap is 0.10 eV. They are averaged over the carriers in all of a band edge's valleys at 300 K, with one relaxation time. Below, k is in the reciprocal axes of the conventional cell. The figures in these notes are only a guide, and aren't given as values.", "Electrons, whose edge lies at a point near k = (0.58, 0, −0.42): 2.96 mₑ along a, 21.5 along b and 42.0 normal to the ab plane, with a harmonic mean of 7.35. Within the layers the mass runs from 2.96 mₑ along a to 21.5 along b, with a harmonic mean of 5.20. Their density-of-states mass, that of one band with both spins which would hold as many carriers as all their valleys do, is 6.57 mₑ. At the edge's own wavevector, the next band of its spin lies 0.04 eV higher. Among the states within 0.1 eV of the edge, that vertical distance falls to zero. The other spin's edge lies about 1.29 eV higher.", "Holes, whose edge lies at a point near k = (0.58, 0, −0.42): 6.90 mₑ along a, 27.2 along b and 830 normal to the ab plane, with a harmonic mean of 16.4. Within the layers the mass runs from 6.90 mₑ along a to 27.2 along b, with a harmonic mean of 11.0. Their density-of-states mass, that of one band with both spins which would hold as many carriers as all their valleys do, is 10.8 mₑ. At the edge's own wavevector, the next band of its spin lies 0.01 eV lower. Among the states within 0.1 eV of the edge, that vertical distance falls to zero. The other spin's edge lies about 1.48 eV lower.", "With a gap under 0.1 eV the masses are unsure, since a slight error in the levels could close it, or change a light mass greatly.", "The remaining notes are on the crystal's structure and ground state.", "The magnetic order is undecided, since the lowest states are too close to rank with confidence.", "r²SCAN puts europium's filled 4f states too high, so the real gap may be much wider than r²SCAN's. r²SCAN puts the filled 5f levels of uranium too high and the empty ones too low, so the real gap may be much wider than r²SCAN's, as it was by 1.5 to 2 eV in our tests of three dioxides."]}, "run_times": {"this_property": ["r²SCAN+rVV10 single point with band energies, with its SCF unconverged, 5 runs (16 atoms, 144 k-points, spin-polarised): from 9.1 min (bands at 320 k-points) to 13 min (bands at 32 k-points) on 16 vCPUs (AMD EPYC), summing to 54 min.", "r²SCAN+rVV10 single point with band energies, 5 runs (16 atoms, 144 k-points, spin-polarised): from 12 min (bands at 2 k-points) to 23 min (bands at 172 k-points) on 32 vCPUs, summing to 85 min.", "BoltzTraP2, band interpolation and Boltzmann transport (16 atoms, 18 bands, 176 irreducible k-points): 6 s on 4 vCPUs (AMD EPYC).", "Together these used 60 vCPU-hours."]}}